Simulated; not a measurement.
{"formula": "ErCoC", "space_group": "P4_2/mmc", "property": "magnetic ground state among collinear orders", "method": {"name": "r²SCAN", "program": "our DFT code", "known_error": "On metals of V to Ni other than oxides and halides in our tests, it told rightly whether a magnet has a net moment or is an antiferromagnet in 82 of 96, made strong magnets' net moments 14% too large on average, and gave moments to 13 of 22 that have no magnetic order. Its competing phases and elements may have used one too. Put on one zero, their energies agreed within 0.13 meV per atom in nine of ten, but about one magnetic run in fifty ended in another state."}, "notes": ["The moments are spins alone, and a site's is that within a sphere whose radius is about 0.4 of its atom's shortest bond.", "Er is calculated as trivalent, with its 4f electrons held in the core, so their moment and levels are left out. Its PAW file is pslibrary's, regenerated with an added f projector that was set by agreement with VASP.", "r²SCAN can give a metal moments that are too large, or that the real one lacks, and can choose the wrong order."], "caution": "Some of these results are doubtful; see the notes after them.", "structure": {"cell": {"a": 3.612, "c": 6.781}, "sites": [["Er", "2e", 0, 0, 0.25], ["Co", "2b", 0.5, 0.5, 0], ["C", "2c", 0, 0.5, 0]], "relaxed_in": "r²SCAN", "starting_structure": "a calculated one from the Materials Project"}, "values": {"magnetic_order_without_4f_moments": "antiferromagnetic", "kind_of_order_is_decided_in_this_method": true, "net_moment_without_4f_moments_μB_per_formula_unit": 0.0, "site_moments_without_4f_moments_μB": {"Co": [1.31, -1.31]}, "list_of_orders": [{"order": "the ground state's order (spins opposed in half of the Co–Co pairs at 3.38 Å, all of the bridged Co–Co pairs at 3.60 Å, none of the other Co–Co pairs at 3.60 Å and all of the Co–Co pairs at 6.76 Å)", "energy_meV_per_magnetic_atom": -59}, {"order": "spins opposed in half of the Co–Co pairs at 3.38 Å, all of the bridged Co–Co pairs at 3.60 Å, none of the other Co–Co pairs at 3.60 Å and none of the Co–Co pairs at 6.76 Å", "energy_meV_per_magnetic_atom": -57}, {"order": "spins opposed in all of the Co–Co pairs at 3.38 Å, all of the bridged Co–Co pairs at 3.60 Å, all of the other Co–Co pairs at 3.60 Å and none of the Co–Co pairs at 6.76 Å", "energy_meV_per_magnetic_atom": -47}, {"order": "parallel spins (1.0 μB on Co)", "energy_meV_per_magnetic_atom": 0}]}, "ground_state": {"method": "r²SCAN", "program": "our DFT code", "energy_above_hull_meV_per_atom": 0}, "notes_on_the_results": {"notes": ["By their coarse meshes of k-points, the list's energies can be several meV off.", "Spins are opposed in half of the Co–Co pairs at 3.39 Å and in half at 3.61 Å.", "This is the lowest state found from 12 collinear starts. The list's distances and energies, per Co, are from rougher runs with fewer k-points, on the structure relaxed from parallel spins. With the two compared states relaxed and with the full k-points, this state lies 61 meV per Co below parallel spins. The list leaves out further states, from −38 up."]}}